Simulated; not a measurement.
{"formula": "ErPdSb", "space_group": "F-43m", "property": "Seebeck coefficient against doping and temperature", "of": {"carriers": "holes"}, "method": {"name": "Boltzmann equation at a constant relaxation time, on HSE06's bands without spin–orbit coupling, as our own script fitted them to its levels and r²SCAN's", "program": "Our DFT code and BoltzTraP2 26.3.1", "known_error": "In our tests on 16 doped crystals with gaps under 1 eV in r²SCAN, it missed 66 measured coefficients by 20 μV/K in the median, and nine in ten by under 70. Those tests were with spin–orbit coupling."}, "notes": ["BoltzTraP2 interpolated the bands from 186 k-points that symmetry leaves distinct, and misses further points near the edges by about 2 meV.", "In an intermetallic compound of a transition metal, HSE06 can make the gap far too wide.", "The undoped values hang on the gap, and the coefficient above all on the assumption that electrons and holes have the same relaxation time. At 300 K they hold only for a perfect crystal, since a real one's defects can outnumber so few carriers.", "Each mass is that of one parabolic band with as many holes and the same conductivity or Seebeck coefficient. Those are of the holes alone, and count the undoped crystal's own among them.", "While one sign of carrier conducts, the coefficient depends on how the relaxation time changes with energy, and not on its length. The second set of values has scattering in proportion to the density of states, which in doped crystals missed measurements by more, nearly always falling short, and sometimes had the wrong sign.", "The highest power factor is sought among the dopings of 10¹⁷ to 10²¹ per cm³ that give the coefficient the carriers' own sign, and leave the Fermi level within 0.5 eV of the gap.", "Doping only moves the Fermi level in the static crystal's bands, which is crude at 10²¹ per cm³. Phonon drag and polarons are left out, and whether the crystal can be so doped or so heated isn't calculated.", "The remaining notes are on the crystal's structure and ground state.", "Er is calculated as trivalent, with its 4f electrons held in the core, so their moment and levels are left out. Its PAW file is pslibrary's, regenerated with an added f projector that was set by agreement with VASP.", "The ground state's values with spin–orbit coupling are our DFT code's without it, plus the changes that VASP finds in r²SCAN, since our DFT code can't add it with our PAW files that hold 4f electrons in the core."], "caution": "Some of these results are doubtful; see the notes after them.", "values": {"net_doping_per_cm3": [1e+18, 1e+19, 1e+20, 1e+21], "seebeck_coefficient_microvolt_per_K": {"300 K": [408, 217, 71, null], "600 K": [255, 295, 129, null], "900 K": [97, 200, 170, null]}, "seebeck_coefficient_with_scattering_by_density_of_states_microvolt_per_K": {"300 K": [359, 173, 42, null], "600 K": [361, 250, 85, null], "900 K": [248, 244, 120, null]}, "conductivity_over_relaxation_time_1e18_per_ohm_m_s": {"300 K": [0.15, 1.5, 13, null], "600 K": [0.3, 1.4, 12, null], "900 K": [1.6, 2.2, 12, null]}, "undoped_seebeck_coefficient_microvolt_per_K": {"300 K": 285, "600 K": 133, "900 K": 81}, "undoped_seebeck_coefficient_with_scattering_by_density_of_states_microvolt_per_K": {"300 K": 681, "600 K": 356, "900 K": 247}, "undoped_conductivity_over_relaxation_time_1e18_per_ohm_m_s": {"300 K": 0.0016, "600 K": 0.25, "900 K": 1.6}, "undoped_carriers_of_each_sign_per_cm3": {"300 K": 7700000000000000.0, "600 K": 1.3e+18, "900 K": 8.7e+18}, "fermi_level_below_the_valence_band_top_eV": {"300 K": [-0.06, 0.01, 0.14, null], "600 K": [-0.14, -0.05, 0.12, null], "900 K": [-0.13, -0.09, 0.09, null]}, "conductivity_mass_in_electron_masses": {"300 K": [0.19, 0.19, 0.22, null], "600 K": [0.21, 0.21, 0.23, null], "900 K": [0.23, 0.23, 0.24, null]}, "seebeck_mass_in_electron_masses": {"300 K": [0.52, 0.51, 0.52, null], "600 K": [0.52, 0.52, 0.53, null], "900 K": [0.53, 0.53, 0.54, null]}, "highest_power_factor_over_relaxation_time_1e10_W_per_m_K2_s": {"300 K": 7.9, "600 K": 21, "900 K": 36}, "doping_at_that_power_factor_per_cm3": {"300 K": 3e+19, "600 K": 9e+19, "900 K": 2e+20}, "seebeck_coefficient_at_that_power_factor_microvolt_per_K": {"300 K": 138, "600 K": 138, "900 K": 138}, "gap_of_these_bands_eV": 0.43}, "structure": {"cell": {"a": 6.518}, "sites": [["Er", "4a", 0, 0, 0], ["Pd", "4c", 0.25, 0.25, 0.25], ["Sb", "4b", 0.5, 0.5, 0.5]], "relaxed_in": "r²SCAN", "starting_structure": "a calculated one from the Materials Project"}, "ground_state": {"method": "r²SCAN", "program": "our DFT code", "energy_above_hull_meV_per_atom": 0, "magnetic_order_without_4f_moments": "none"}, "notes_on_the_results": {"notes": ["The bands are r²SCAN's, corrected by a fit to HSE06's own levels at 58 k-points. Near the edges the fit misses a point that is left out of it by about 1 meV, on average.", "The bands have a gap of 0.43 eV, against a gap of 0.27 eV in r²SCAN. The 4f electrons of Er are held in the core. That leaves out their moments, which would scatter the carriers, and their levels, which may lie in the gap and trap them.", "Within 0.3 eV of their top, the valence bands have maxima at Γ (one valley, shared by 3 bands).", "These bands leave out spin–orbit coupling, which our DFT code can't give with the PAW files that we made to hold 4f in the core. It would change the coefficient wherever it splits or moves a band's edge, and may well split the holes', which several bands share. In VASP's r²SCAN, the bands have a gap of 0.21 eV with it, and a gap of 0.28 eV without.", "The undoped crystal's own electrons and holes change the coefficient by 10 μV/K or more up to 10¹⁸ per cm³ at 600 K and up to 10¹⁹ at 900 K, and the second set's often at heavier doping and lower temperature too. Those values hang on the gap, and on giving electrons and holes the same relaxation time.", "A null Seebeck coefficient at one doping is where the Fermi level would lie over 0.5 eV beyond the gap, which wasn't calculated.", "The remaining notes are on the crystal's structure and ground state.", "Without spin–orbit coupling, a narrow gap in r²SCAN of a compound of Sb, Te, Hg or Tl can be too wide as well as too narrow."]}, "run_times": {"this_property": ["Our DFT code, r²SCAN single point with band energies, 6 runs (3 atoms, 7×7×7 k-mesh): from 4 s (bands at 9 k-points) to 7 s (bands at 82 k-points) on 4 vCPUs (AMD EPYC), summing to 35 s.", "Gaussian-process model of a hybrid's correction to the bands, 3 runs: 1 to 2 s each on 4 vCPUs (AMD EPYC), summing to 4 s.", "Our DFT code, HSE06 single point with band energies, 2 runs (3 atoms, 5×5×5 k-mesh, light settings): 59 s (bands at 20 k-points) and 72 s (bands at 28 k-points) on 16 vCPUs (AMD EPYC).", "BoltzTraP2, band interpolation and Boltzmann transport (3 atoms, 7 bands, 186 irreducible k-points): 14 s on 4 vCPUs (AMD EPYC).", "BoltzTraP2, band interpolation and search for valleys (3 atoms, 7 bands, 186 irreducible k-points): 14 s on 4 vCPUs (AMD EPYC).", "Together these used 39 vCPU-minutes."]}}